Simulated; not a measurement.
{"formula": "Ag5IO6", "space_group": "R-3c", "property": "relaxed structure and ground state", "method": {"name": "MS2", "program": "VASP 6.6.1", "in_general": "The crystal is relaxed with density functional theory in VASP, a plane-wave PAW code, using MS2, a meta-GGA functional, with spin. DFT starts from a learned potential's guess (PET-MAD or PET-OMat) where that lies near the starting structure, and from the starting structure too where the guess goes far. A few collinear magnetic orders are tried wherever a moment survives, and the relaxation keeps the starting symmetry unless such an order lowers it. All this is at 0 K, for perfectly ordered crystals, without zero-point energy, spin–orbit coupling, a Hubbard U or long-range dispersion forces. VASP gives the energies, forces and stresses, and our own optimiser moves the atoms and the cell, with the stress corrected for the finite cutoff. In our tests, runs on one structure settled in states up to 0.17 eV per atom apart, and volumes were up to 8% too small."}, "structure": {"cell": {"a": 5.852, "c": 32.754}, "sites": [["Ag", "12c", 0, 0, 0.1466], ["Ag", "18e", 0.2977, 0, 0.25], ["I", "6b", 0, 0, 0], ["O", "36f", 0.0593, 0.2933, 0.4668]], "relaxed_in": "MS2", "starting_structure": "a measured one from the Crystallography Open Database", "before_relaxation": {"space_group": "R-3c", "cell": {"a": 5.937, "c": 32.147}, "sites": [["Ag", "12c", 0, 0, 0.1555], ["Ag", "18e", 0.3046, 0, 0.25], ["I", "6b", 0, 0, 0], ["O", "36f", 0.033, 0.2779, 0.4659]]}}, "values": {"volume_Å3_per_atom": 13.49, "density_g_per_cm3": 7.82, "formation_energy_eV_per_atom": -0.17, "band_gap_eV": 0.21, "least_direct_gap_eV": 0.25, "magnetic_order": "none"}, "measured": ["Measured at an unlisted temperature: a = 5.937 Å and c = 32.147 Å (Kovalevskiy and Jansen, Zeitschrift für anorganische und allgemeine Chemie, 2006; COD 1509923). The relaxed volume is 1.0% smaller. In the measured cell, the relaxed fractional coordinates put every atom within 0.29 Å of its measured place."], "notes_on_the_results": {"notes": ["Relaxed Ag₅IO₆: space group R-3c, 24 atoms in the primitive cell, 13.49 Å³ per atom, 7.82 g/cm³", "Neighbours: Ag1 has 6 O (3 at 2.46 and 3 at 2.62 Å) and 3 Ag at 2.93 Å. Ag2 has 6 O (2 at 2.18, 2 at 2.79 and 2 at 2.80 Å, the nearest two 161° apart) and 4 Ag (2 at 2.93 and 2 at 3.02 Å). I has 6 O at 1.91 Å [IO₆ octahedron]. O has 1 I at 1.91 Å and 5 Ag (1 at 2.18 and 4 at 2.46 to 2.80 Å).", "DFT ends in this structure both from the starting structure and from a learned potential's guess.", "Formation energy: −0.170 eV per atom, from fcc Ag (space group Fm-3m), solid I₂ (space group Cmce) and O₂ molecules.", "Magnetism: no moments. No lower state came from starting with parallel or opposed spins.", "Band gap (MS2): 0.21 eV, indirect, from a point near k = (0, 0.38, 0.27) to Γ. The least direct gap is 0.25 eV, at Γ. Here k is in the reciprocal axes of the conventional cell."]}, "run_times": {"this_calculation": ["VASP, MS2 single point, 3 runs (24 atoms, light settings): from 6.1 min (32 k-points) to 8.7 min (25 k-points, spin-polarised) on 4 vCPUs (AMD EPYC), summing to 23 min.", "VASP, MS2 single point, 4 runs (24 atoms): from 4.2 min (64 k-points) to 9.5 min (32 k-points, spin-polarised, light settings) on 16 vCPUs (AMD EPYC), summing to 27 min.", "The learned potential PET-OMat, finite-difference Hessian to precondition DFT's relaxation, 2 runs (24 atoms): 9 to 13 s each on 4 vCPUs.", "VASP, MS2 relaxation, 2 runs (24 atoms, 32 k-points): 13 min (5 steps) and 18 min (6 steps) on 16 vCPUs (AMD EPYC).", "VASP, MS2 single point with band energies (24 atoms, 64 k-points, bands at 59 k-points): 16 min on 16 vCPUs (AMD EPYC).", "Together these used 21 vCPU-hours."]}}